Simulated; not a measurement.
{"formula": "La4AuGe", "space_group": "Pnma", "property": "electric field gradients and quadrupole couplings", "method": {"name": "r²SCAN", "program": "dft", "known_error": "These runs use the DFT code's usual PAW data, as the ground state did."}, "notes": ["The gradients are for atoms at rest. Vzz is the tensor's principal value of largest size. A coupling is the size of eQVzz/h, for the isotope's tabulated quadrupole moment Q (Stone, IAEA, INDC(NDS)-0833, 2021). A site's number counts its element's sites in the structure's order.", "Spin–orbit coupling is left out, which can move the gradients at and beside Au. In our tests it moved some heavy elements' by next to nothing, and Bi's in Bi₂Se₃ by over half.", "The gradients are those of the magnetic state, whose order, uneven filling of the orbitals or slight distortion can give a site a gradient or an asymmetry that the structure's symmetry forbids. Where it makes a site's atoms differ, the largest is given. An NQR line leaves out the hyperfine field of that order, which would split it.", "The remaining notes are on the crystal's structure and ground state.", "r²SCAN can give a metal moments that are too large, or that the real one lacks, and can choose the wrong order."], "caution": "Some of these results are doubtful; see the notes after them.", "structure": {"cell": {"a": 8.243, "b": 4.612, "c": 19.173}, "sites": [["La", "4c", 0.014, 0.25, 0.2201], ["La", "4c", 0.0258, 0.25, 0.928], ["La", "4c", 0.1347, 0.25, 0.4325], ["La", "4c", 0.1472, 0.25, 0.6563], ["Au", "4c", 0.2526, 0.25, 0.053], ["Ge", "4c", 0.2802, 0.25, 0.8091]], "relaxed_in": "r²SCAN", "starting_structure": "a calculated one from the Alexandria database"}, "values": {"sites": {"La1": {"Vzz_1e21_V_per_m2": 15.4, "asymmetry": 0.28, "isotope": "139La", "quadrupole_coupling_size_MHz": 76.8, "highest_NQR_line_MHz": 16.3}, "La2": {"Vzz_1e21_V_per_m2": -9.77, "asymmetry": 0.92, "isotope": "139La", "quadrupole_coupling_size_MHz": 48.7, "highest_NQR_line_MHz": 9.49}, "La3": {"Vzz_1e21_V_per_m2": 10.3, "asymmetry": 0.62, "isotope": "139La", "quadrupole_coupling_size_MHz": 51.2, "highest_NQR_line_MHz": 10.5}, "La4": {"Vzz_1e21_V_per_m2": -3.69, "asymmetry": 0.96, "isotope": "139La", "quadrupole_coupling_size_MHz": 18.4, "highest_NQR_line_MHz": 3.55}, "Au": {"Vzz_1e21_V_per_m2": 15.0, "asymmetry": 0.12, "Vzz_axis": "at 16° to its shortest bond (to La)", "isotope": "197Au", "quadrupole_coupling_size_MHz": 198, "highest_NQR_line_MHz": 99.2}, "Ge": {"Vzz_1e21_V_per_m2": 2.58, "asymmetry": 0.4, "isotope": "73Ge", "quadrupole_coupling_size_MHz": 12.2, "highest_NQR_line_MHz": 2.01}}}, "ground_state": {"method": "r²SCAN", "program": "dft", "energy_above_hull_meV_per_atom": 37, "magnetic_order": "ferromagnetic"}, "notes_on_the_results": {"notes": ["Among the atoms of Au, Vzz lies along 2 different directions.", "By Löwdin's projections in the DFT code, Au's d orbitals hold 9.51 electrons, and dxy + dx²−y² − (dxz + dyz)/2 − dz² is +0.03, with z along the axis of Vzz. These counts move charge from anions to cations, so they compare only between sites with like neighbours, and to about 0.03 electron. A positive imbalance makes Vzz more positive, but uneven p orbitals, which aren't counted, often outweigh it.", "The gradient at Au is less sure than the known error says. Those of linear gold(I) were 11 to 38% too small, and those of square-planar gold(III) up to 1.9 mm/s off, most of all where the measured one is near zero.", "At La1, La2, La3, La4 and Ge, a coarser mesh of k-points may change the gradient by up to a quarter, or by 0.04 × 10²¹ V/m² where it is small.", "Where the asymmetry is near 1, Vzz's sign and axis say little."]}, "run_times": {"this_property": ["r²SCAN single point with electric field gradients (24 atoms, 294 k-points, spin-polarised): 6.4 min on 16 vCPUs (Intel Xeon).", "r²SCAN single point with electric field gradients on a coarser k-mesh as a check (24 atoms, 140 k-points, spin-polarised): 4.1 min on 16 vCPUs (Intel Xeon).", "r²SCAN single point (24 atoms, 140 k-points, spin-polarised): 5.0 min on 16 vCPUs (Intel Xeon).", "Together these used 4.1 vCPU-hours."]}}